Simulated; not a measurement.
{"formula": "C14H18N4O12Zn", "space_group": "P-1", "property": "band gap", "method": {"name": "HSE06, without phonons or spin–orbit coupling, but for the values that name the coupling", "program": "dft", "known_error": ""}, "notes": ["HSE06's band edges were sought on its k-mesh, at points where the ground state's bands lie at or near their edges, and where its own levels pointed to a narrower gap. So a place that symmetry doesn't fix is usually taken from those bands, and is only rough.", "Coordinates of k are in the reciprocal axes of the conventional cell."], "structure": {"cell": {"a": 6.371, "b": 8.168, "c": 9.183, "alpha": 102.51, "beta": 107.51, "gamma": 95.91}, "sites": [["N", "2i", 0.06, 0.2591, 0.1124], ["N", "2i", 0.2565, 0.3486, 0.2059], ["H", "2i", 0.1031, 0.7305, 0.2977], ["H", "2i", 0.1421, 0.9556, 0.7564], ["H", "2i", 0.144, 0.1859, 0.4955], ["H", "2i", 0.2473, 0.139, 0.8567], ["H", "2i", 0.272, 0.4489, 0.8818], ["H", "2i", 0.2739, 0.0061, 0.5309], ["H", "2i", 0.2873, 0.089, 0.3686], ["H", "2i", 0.3341, 0.6996, 0.6714], ["H", "2i", 0.4529, 0.8841, 0.7686], ["Zn", "1a", 0, 0, 0], ["C", "2i", 0.0849, 0.5958, 0.2439], ["C", "2i", 0.1195, 0.5009, 0.8536], ["C", "2i", 0.1238, 0.6716, 0.92], ["C", "2i", 0.2699, 0.514, 0.2682], ["C", "2i", 0.2824, 0.1204, 0.4887], ["C", "2i", 0.3352, 0.7901, 0.0352], ["C", "2i", 0.4982, 0.3941, 0.6323], ["O", "2i", 0.1015, 0.0588, 0.8105], ["O", "2i", 0.3097, 0.8167, 0.6959], ["O", "2i", 0.3165, 0.9416, 0.0918], ["O", "2i", 0.3386, 0.4652, 0.5977], ["O", "2i", 0.492, 0.2724, 0.9339], ["O", "2i", 0.4929, 0.2285, 0.5896]], "relaxed_in": "r²SCAN+rVV10", "starting_structure": "a measured one from the Crystallography Open Database"}, "values": {"band_gap_eV": 3.83, "gap_type": "indirect", "valence_top_at": "zone-boundary point k = (0, 0, 0.5)", "conduction_bottom_at": "zone-boundary point k = (0.5, 0, −0.5)", "least_direct_gap_eV": 3.94, "least_direct_gap_at": "near k = (0.29, 0.2, −0.32)", "band_gap_with_spin_orbit_eV": 3.83}, "ground_state": {"method": "r²SCAN+rVV10", "program": "dft", "energy_above_hull_meV_per_atom": 227, "band_gap_eV": 2.48, "magnetic_order": "none"}, "notes_on_the_results": {"notes": ["Spin–orbit coupling doesn't change the gap in r²SCAN on this structure, and so is taken not to change HSE06's.", "The remaining notes are on the crystal's structure and ground state.", "Its volume ends 7% smaller and its cell's c ends 6% shorter than in the measured structure from which it began. The calculation leaves out thermal and zero-point expansion."]}, "run_times": {"this_property": ["HSE06 single point with band energies (49 atoms, 36 k-points, bands at 7 k-points): 23 s on 32 vCPUs (AMD EPYC).", "r²SCAN single point, 2 runs (49 atoms): 8 s (36 k-points) and 23 s (96 k-points) on 16 vCPUs (AMD EPYC).", "r²SCAN single point with band energies, 3 runs (49 atoms, 36 k-points): from 9 s (bands at 15 k-points) to 28 s (bands at 117 k-points) on 16 vCPUs (AMD EPYC), summing to 50 s.", "r²SCAN+SOC single point with band energies (49 atoms, 36 k-points, with a search for the band edges over many further k-points): 32 s on 16 vCPUs (AMD EPYC).", "Together these used 42 vCPU-minutes.", "Of these, the runs added for a study of the band edges with spin–orbit coupling (methods run: r²SCAN, r²SCAN+SOC) used 30 vCPU-minutes.", "A calculation may also rest on runs that weren't added for it."]}}